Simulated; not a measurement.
{"material": "amorphous La₀.₈Al₀.₂O₁.₂₉N₀.₁₄ on 4H-SiC", "family": "amorphous insulators on GaN and silicon carbide", "design": {"channel": "4H-SiC", "host": "La", "guest": "Al", "share": 0.2, "nitrogen": 0.1}, "what": "one periodic stack of amorphous La₀.₈Al₀.₂O₁.₂₉N₀.₁₄ and 4H-SiC(0001), with two interfaces", "formula": "Al7La29C120H24N6O57Si120", "method": "Quenched from the melt with the learned potential PET-MAD, and partly relaxed in r²SCAN with the channel's inner planes held. The barriers use this stack's line-up, HSE06 edges for the channel, and dielectric-dependent PBE0 edges for the vibrating glass. The channel is two mirrored halves, whose backs are capped with hydrogen and face each other across a gap.", "check_against_measurements": {"summary": "Barriers for holes were compared with 18 photoemission values from three groups, mostly of simple oxides on GaN. A change of insulator within one group's values was 0.63 eV off, against 1.03 eV for predicting no change, but among the metal oxides alone it was hardly better than predicting no change. Barriers for electrons failed the same check (1.6 eV off, no better than no change), and oxynitrides, the interface's own dipole and the other properties are unchecked.", "properties": {"barrier for holes": {"bar": "missed, with an error in a change of 0.63 eV, where 0.5 was allowed and predicting no change gives 1.03", "least_change_taken_as_resolved": "0.65 eV"}}, "failed": {"barrier for electrons": "an error in a change of 1.63 eV, against a bar of 0.50 and 1.60 for predicting no change"}}, "known_limit": "Against 12 measured cases on GaN and SiC, ten of this method's conduction edges were within about 0.8 eV, as often high as low. MgO's was about 3 eV too low, and that of an oxide of Al and Ti 1.5 eV too high. So a change in the barrier for electrons between insulators was no better than predicting none.", "caveats": ["By our own rule, a cell is partly crystallised if its cations' strongest Bragg peak is over half a perfect crystal's. Glassy ones have 0.15 to 0.4 of it, and some lie between.", "The hybrid's gaps of these glasses can miss those of real films by about 2 eV either way. Silica's is 9.9 eV against a measured 8.9 (Afanas'ev and Stesmans, 2000), and MgO's barriers on GaN are 2.3 eV for holes and 0.1 for electrons, against a measured 1.2 and 2.8 (Supardan and colleagues, 2019)."], "quench_ps": 13.8, "partly_crystallised": false, "strongest_bragg_peak_of_the_cations": 0.28, "barriers_ev": {"electrons": 0.273, "holes": 0.759}, "r2scan_gap_at_one_k_point_ev": 1.394, "largest_force_left_ev_angstrom": 0.404, "structure_from_learned_potential": {"lattice_angstrom": [[9.228, 5.328, 0.0], [-9.228, 5.328, 0.0], [0.0, 0.0, 46.651]], "sites_fractional": [["Si", 0.0045, 0.5004, 0.586], ["Si", 0.1703, 0.8359, 0.5876], ["Si", 0.0021, 0.0006, 0.5878], ["Si", 0.1676, 0.3318, 0.5865], ["Si", 0.3385, 0.676, 0.589], ["Si", 0.3379, 0.1679, 0.5858], ["Si", 0.5025, 0.5013, 0.5916], ["Si", 0.6698, 0.8359, 0.5878], ["Si", 0.5042, 0.005, 0.5868], ["Si", 0.671, 0.336, 0.5895], ["Si", 0.8367, 0.6681, 0.5866], ["Si", 0.8346, 0.1654, 0.5893], ["C", 0.1703, 0.6696, 0.5739], ["C", 0.3361, 0.0006, 0.5737], ["C", 0.1685, 0.1663, 0.5735], ["C", 0.3352, 0.5031, 0.576], ["C", 0.5047, 0.8377, 0.5739], ["C", 0.5045, 0.3368, 0.5751], ["C", 0.668, 0.6674, 0.5754], ["C", 0.8365, 0.0012, 0.5747], ["C", 0.6713, 0.1704, 0.5748], ["C", 0.8359, 0.5006, 0.574], ["C", 0.003, 0.8359, 0.5741], ["C", 0.0006, 0.3313, 0.5744], ["Si", 0.1675, 0.6673, 0.5335], ["Si", 0.3337, 0.9997, 0.5332], ["Si", 0.1667, 0.1664, 0.5331], ["Si", 0.334, 0.5008, 0.5345], ["Si", 0.5007, 0.8339, 0.5335], ["Si", 0.5012, 0.3347, 0.5341], ["Si", 0.6662, 0.6664, 0.5341], ["Si", 0.8337, 0.0002, 0.5337], ["Si", 0.6677, 0.1675, 0.5339], ["Si", 0.8332, 0.4997, 0.5335], ["Si", 0.0004, 0.8338, 0.5334], ["Si", 0.9997, 0.3327, 0.5335], ["C", 0.1667, 0.5, 0.5201], ["C", 0.3333, 0.8333, 0.5201], ["C", 0.1667, 1.0, 0.5201], ["C", 0.3333, 0.3333, 0.5201], ["C", 0.5, 0.6667, 0.5201], ["C", 0.5, 0.1667, 0.5201], ["C", 0.6667, 0.5, 0.5201], ["C", 0.8333, 0.8333, 0.5201], ["C", 0.6667, 1.0, 0.5201], ["C", 0.8333, 0.3333, 0.5201], ["C", 0.0, 0.6667, 0.5201], ["C", 0.0, 0.1667, 0.5201], ["Si", 0.1667, 0.5, 0.4795], ["Si", 0.3333, 0.8333, 0.4795], ["Si", 0.1667, 1.0, 0.4795], ["Si", 0.3333, 0.3333, 0.4795], ["Si", 0.5, 0.6667, 0.4795], ["Si", 0.5, 0.1667, 0.4795], ["Si", 0.6667, 0.5, 0.4795], ["Si", 0.8333, 0.8333, 0.4795], ["Si", 0.6667, 1.0, 0.4795], ["Si", 0.8333, 0.3333, 0.4795], ["Si", 0.0, 0.6667, 0.4795], ["Si", 0.0, 0.1667, 0.4795], ["C", 0.1667, 0.6667, 0.466], ["C", 0.3333, 0.0, 0.466], ["C", 0.1667, 0.1667, 0.466], ["C", 0.3333, 0.5, 0.466], ["C", 0.5, 0.8333, 0.466], ["C", 0.5, 0.3333, 0.466], ["C", 0.6667, 0.6667, 0.466], ["C", 0.8333, 0.0, 0.466], ["C", 0.6667, 0.1667, 0.466], ["C", 0.8333, 0.5, 0.466], ["C", 0.0, 0.8333, 0.466], ["C", 0.0, 0.3333, 0.466], ["Si", 0.1667, 0.6667, 0.4255], ["Si", 0.3333, 0.0, 0.4255], ["Si", 0.1667, 0.1667, 0.4255], ["Si", 0.3333, 0.5, 0.4255], ["Si", 0.5, 0.8333, 0.4255], ["Si", 0.5, 0.3333, 0.4255], ["Si", 0.6667, 0.6667, 0.4255], ["Si", 0.8333, 0.0, 0.4255], ["Si", 0.6667, 0.1667, 0.4255], ["Si", 0.8333, 0.5, 0.4255], ["Si", 0.0, 0.8333, 0.4255], ["Si", 0.0, 0.3333, 0.4255], ["C", 1.0, 0.5, 0.4121], ["C", 0.1667, 0.8333, 0.4121], ["C", 0.0, 0.0, 0.4121], ["C", 0.1667, 0.3333, 0.4121], ["C", 0.3333, 0.6667, 0.4121], ["C", 0.3333, 0.1667, 0.4121], ["C", 0.5, 0.5, 0.4121], ["C", 0.6667, 0.8333, 0.4121], ["C", 0.5, 1.0, 0.4121], ["C", 0.6667, 0.3333, 0.4121], ["C", 0.8333, 0.6667, 0.4121], ["C", 0.8333, 0.1667, 0.4121], ["Si", 1.0, 0.5, 0.3715], ["Si", 0.1667, 0.8333, 0.3715], ["Si", 0.0, 0.0, 0.3715], ["Si", 0.1667, 0.3333, 0.3715], ["Si", 0.3333, 0.6667, 0.3715], ["Si", 0.3333, 0.1667, 0.3715], ["Si", 0.5, 0.5, 0.3715], ["Si", 0.6667, 0.8333, 0.3715], ["Si", 0.5, 1.0, 0.3715], ["Si", 0.6667, 0.3333, 0.3715], ["Si", 0.8333, 0.6667, 0.3715], ["Si", 0.8333, 0.1667, 0.3715], ["C", 0.1667, 0.6667, 0.358], ["C", 0.3333, 0.0, 0.358], ["C", 0.1667, 0.1667, 0.358], ["C", 0.3333, 0.5, 0.358], ["C", 0.5, 0.8333, 0.358], ["C", 0.5, 0.3333, 0.358], ["C", 0.6667, 0.6667, 0.358], ["C", 0.8333, 0.0, 0.358], ["C", 0.6667, 0.1667, 0.358], ["C", 0.8333, 0.5, 0.358], ["C", 0.0, 0.8333, 0.358], ["C", 0.0, 0.3333, 0.358], ["H", 0.1667, 0.6667, 0.3351], ["H", 0.3333, 0.0, 0.3351], ["H", 0.1667, 0.1667, 0.3351], ["H", 0.3333, 0.5, 0.3351], ["H", 0.5, 0.8333, 0.3351], ["H", 0.5, 0.3333, 0.3351], ["H", 0.6667, 0.6667, 0.3351], ["H", 0.8333, 0.0, 0.3351], ["H", 0.6667, 0.1667, 0.3351], ["H", 0.8333, 0.5, 0.3351], ["H", 0.0, 0.8333, 0.3351], ["H", 0.0, 0.3333, 0.3351], ["Si", 0.999, 0.5024, 0.9985], ["Si", 0.1645, 0.8315, 0.9992], ["Si", 0.9975, 0.9992, 0.0006], ["Si", 0.1702, 0.3386, 0.9982], ["Si", 0.3304, 0.6681, 0.0009], ["Si", 0.3301, 0.1641, 0.9973], ["Si", 0.5013, 0.5003, 0.9963], ["Si", 0.6626, 0.8337, 0.0002], ["Si", 0.495, 0.9975, 0.0001], ["Si", 0.6639, 0.3305, 0.9993], ["Si", 0.8298, 0.668, 0.0005], ["Si", 0.8342, 0.1665, 0.0045], ["C", 0.1626, 0.6662, 0.014], ["C", 0.3296, 0.9988, 0.0129], ["C", 0.1649, 0.1679, 0.0121], ["C", 0.3347, 0.5014, 0.0129], ["C", 0.4988, 0.8343, 0.0139], ["C", 0.497, 0.331, 0.012], ["C", 0.664, 0.6675, 0.0134], ["C", 0.8317, 0.9978, 0.0146], ["C", 0.6642, 0.1647, 0.0139], ["C", 0.8312, 0.4999, 0.0126], ["C", 0.9994, 0.8336, 0.0135], ["C", 0.0021, 0.3372, 0.0128], ["Si", 0.1656, 0.6665, 0.054], ["Si", 0.3325, 0.9999, 0.0535], ["Si", 0.1671, 0.1674, 0.0532], ["Si", 0.334, 0.4999, 0.0533], ["Si", 0.4999, 0.8333, 0.0541], ["Si", 0.4991, 0.333, 0.0529], ["Si", 0.6654, 0.6662, 0.0536], ["Si", 0.833, 0.9994, 0.0547], ["Si", 0.6661, 0.1663, 0.0543], ["Si", 0.833, 0.5002, 0.0535], ["Si", 0.0002, 0.8334, 0.0539], ["Si", 0.0009, 0.3345, 0.0539], ["C", 0.1667, 0.5, 0.0673], ["C", 0.3333, 0.8333, 0.0673], ["C", 0.1667, 1.0, 0.0673], ["C", 0.3333, 0.3333, 0.0673], ["C", 0.5, 0.6667, 0.0673], ["C", 0.5, 0.1667, 0.0673], ["C", 0.6667, 0.5, 0.0673], ["C", 0.8333, 0.8333, 0.0673], ["C", 0.6667, 1.0, 0.0673], ["C", 0.8333, 0.3333, 0.0673], ["C", 0.0, 0.6667, 0.0673], ["C", 0.0, 0.1667, 0.0673], ["Si", 0.1667, 0.5, 0.1079], ["Si", 0.3333, 0.8333, 0.1079], ["Si", 0.1667, 1.0, 0.1079], ["Si", 0.3333, 0.3333, 0.1079], ["Si", 0.5, 0.6667, 0.1079], ["Si", 0.5, 0.1667, 0.1079], ["Si", 0.6667, 0.5, 0.1079], ["Si", 0.8333, 0.8333, 0.1079], ["Si", 0.6667, 1.0, 0.1079], ["Si", 0.8333, 0.3333, 0.1079], ["Si", 0.0, 0.6667, 0.1079], ["Si", 0.0, 0.1667, 0.1079], ["C", 0.1667, 0.6667, 0.1215], ["C", 0.3333, 0.0, 0.1215], ["C", 0.1667, 0.1667, 0.1215], ["C", 0.3333, 0.5, 0.1215], ["C", 0.5, 0.8333, 0.1215], ["C", 0.5, 0.3333, 0.1215], ["C", 0.6667, 0.6667, 0.1215], ["C", 0.8333, 0.0, 0.1215], ["C", 0.6667, 0.1667, 0.1215], ["C", 0.8333, 0.5, 0.1215], ["C", 0.0, 0.8333, 0.1215], ["C", 0.0, 0.3333, 0.1215], ["Si", 0.1667, 0.6667, 0.1619], ["Si", 0.3333, 0.0, 0.1619], ["Si", 0.1667, 0.1667, 0.1619], ["Si", 0.3333, 0.5, 0.1619], ["Si", 0.5, 0.8333, 0.1619], ["Si", 0.5, 0.3333, 0.1619], ["Si", 0.6667, 0.6667, 0.1619], ["Si", 0.8333, 0.0, 0.1619], ["Si", 0.6667, 0.1667, 0.1619], ["Si", 0.8333, 0.5, 0.1619], ["Si", 0.0, 0.8333, 0.1619], ["Si", 0.0, 0.3333, 0.1619], ["C", 1.0, 0.5, 0.1753], ["C", 0.1667, 0.8333, 0.1753], ["C", 0.0, 0.0, 0.1753], ["C", 0.1667, 0.3333, 0.1753], ["C", 0.3333, 0.6667, 0.1753], ["C", 0.3333, 0.1667, 0.1753], ["C", 0.5, 0.5, 0.1753], ["C", 0.6667, 0.8333, 0.1753], ["C", 0.5, 1.0, 0.1753], ["C", 0.6667, 0.3333, 0.1753], ["C", 0.8333, 0.6667, 0.1753], ["C", 0.8333, 0.1667, 0.1753], ["Si", 1.0, 0.5, 0.2159], ["Si", 0.1667, 0.8333, 0.2159], ["Si", 0.0, 0.0, 0.2159], ["Si", 0.1667, 0.3333, 0.2159], ["Si", 0.3333, 0.6667, 0.2159], ["Si", 0.3333, 0.1667, 0.2159], ["Si", 0.5, 0.5, 0.2159], ["Si", 0.6667, 0.8333, 0.2159], ["Si", 0.5, 1.0, 0.2159], ["Si", 0.6667, 0.3333, 0.2159], ["Si", 0.8333, 0.6667, 0.2159], ["Si", 0.8333, 0.1667, 0.2159], ["C", 0.1667, 0.6667, 0.2294], ["C", 0.3333, 0.0, 0.2294], ["C", 0.1667, 0.1667, 0.2294], ["C", 0.3333, 0.5, 0.2294], ["C", 0.5, 0.8333, 0.2294], ["C", 0.5, 0.3333, 0.2294], ["C", 0.6667, 0.6667, 0.2294], ["C", 0.8333, 0.0, 0.2294], ["C", 0.6667, 0.1667, 0.2294], ["C", 0.8333, 0.5, 0.2294], ["C", 0.0, 0.8333, 0.2294], ["C", 0.0, 0.3333, 0.2294], ["H", 0.1667, 0.6667, 0.2523], ["H", 0.3333, 0.0, 0.2523], ["H", 0.1667, 0.1667, 0.2523], ["H", 0.3333, 0.5, 0.2523], ["H", 0.5, 0.8333, 0.2523], ["H", 0.5, 0.3333, 0.2523], ["H", 0.6667, 0.6667, 0.2523], ["H", 0.8333, 0.0, 0.2523], ["H", 0.6667, 0.1667, 0.2523], ["H", 0.8333, 0.5, 0.2523], ["H", 0.0, 0.8333, 0.2523], ["H", 0.0, 0.3333, 0.2523], ["La", 0.3524, 0.0012, 0.9258], ["La", 0.2165, 0.316, 0.7135], ["O", 0.0129, 0.0134, 0.624], ["O", 0.5266, 0.2894, 0.8305], ["O", 0.3233, 0.6807, 0.9669], ["O", 0.6429, 0.0323, 0.8374], ["O", 0.8559, 0.6693, 0.6221], ["La", 0.6865, 0.8596, 0.7973], ["O", 0.6774, 0.8496, 0.9647], ["O", 0.1923, 0.7743, 0.7486], ["O", 0.3991, 0.7133, 0.8529], ["O", 0.496, 0.0005, 0.9655], ["O", 0.8786, 0.3388, 0.7745], ["O", 0.9122, 0.0639, 0.7955], ["O", 0.3088, 0.9176, 0.696], ["O", 0.417, 0.2982, 0.7389], ["O", 0.3248, 0.156, 0.621], ["O", 0.1591, 0.3178, 0.7602], ["La", 0.4416, 0.0185, 0.8061], ["Al", 0.9621, 0.797, 0.898], ["O", 0.9739, 0.985, 0.9655], ["La", 0.0113, 0.5997, 0.7777], ["La", 0.7415, 0.595, 0.8388], ["O", 0.182, 0.2318, 0.8296], ["O", 0.5805, 0.9174, 0.6735], ["Al", 0.0125, 0.6662, 0.6348], ["O", 0.0032, 0.5104, 0.9633], ["La", 0.6822, 0.4787, 0.9287], ["N", 0.6448, 0.2998, 0.6863], ["O", 0.0408, 0.0198, 0.7295], ["N", 0.9277, 0.4128, 0.8547], ["O", 0.7617, 0.3179, 0.9104], ["La", 0.6472, 0.2207, 0.8671], ["La", 0.3439, 0.3271, 0.7889], ["La", 0.4988, 0.8673, 0.7258], ["O", 0.7746, 0.759, 0.6858], ["O", 0.8826, 0.5698, 0.7342], ["O", 0.9657, 0.7542, 0.8613], ["O", 0.3128, 0.1458, 0.9626], ["La", 0.9957, 0.3032, 0.8177], ["Al", 0.5174, 0.8612, 0.638], ["O", 0.0098, 0.508, 0.6214], ["N", 0.5058, 0.5028, 0.6283], ["La", 0.1301, 0.1601, 0.9292], ["La", 0.8512, 0.7852, 0.7326], ["La", 0.7228, 0.1326, 0.9418], ["La", 0.3175, 0.5113, 0.6505], ["La", 0.1576, 0.6877, 0.8588], ["O", 0.6053, 0.5325, 0.8797], ["La", 0.6859, 0.5332, 0.6596], ["La", 0.0042, 0.4004, 0.9008], ["La", 0.8309, 0.9723, 0.6646], ["O", 0.1591, 0.8218, 0.9638], ["La", 0.058, 0.9619, 0.8208], ["N", 0.7088, 0.8938, 0.745], ["Al", 0.82, 0.8309, 0.9499], ["O", 0.5663, 0.006, 0.902], ["O", 0.9578, 0.5967, 0.6691], ["O", 0.946, 0.2166, 0.6945], ["O", 0.6782, 0.338, 0.6247], ["O", 0.2313, 0.3756, 0.9001], ["La", 0.3779, 0.3384, 0.8659], ["O", 0.5203, 0.0704, 0.7485], ["La", 0.4374, 0.1106, 0.6623], ["O", 0.4764, 0.5659, 0.8111], ["O", 0.2387, 0.8927, 0.8325], ["O", 0.8358, 0.1607, 0.6246], ["Al", 0.3706, 0.652, 0.8163], ["O", 0.8983, 0.7329, 0.7934], ["O", 0.2038, 0.6676, 0.9131], ["O", 0.2624, 0.0722, 0.787], ["O", 0.7662, 0.8219, 0.8408], ["O", 0.8285, 0.6832, 0.9655], ["O", 0.6714, 0.3168, 0.9649], ["O", 0.922, 0.1647, 0.9159], ["O", 0.1609, 0.3091, 0.6224], ["O", 0.1738, 0.3478, 0.9634], ["O", 0.1588, 0.8274, 0.6229], ["La", 0.3702, 0.5661, 0.9335], ["La", 0.2647, 0.0264, 0.7381], ["N", 0.5125, 0.5058, 0.9602], ["O", 0.1271, 0.9547, 0.906], ["O", 0.8164, 0.8159, 0.9128], ["La", 0.6272, 0.8636, 0.8731], ["Al", 0.1782, 0.1623, 0.6365], ["Al", 0.0866, 0.6671, 0.9411], ["O", 0.5056, 0.0075, 0.6225], ["O", 0.2362, 0.1928, 0.6719], ["O", 0.6681, 0.8502, 0.6234], ["N", 0.3533, 0.7017, 0.6256], ["La", 0.8499, 0.3214, 0.6597], ["O", 0.4458, 0.8058, 0.7927], ["O", 0.9476, 0.6436, 0.9165], ["O", 0.2753, 0.5588, 0.7006], ["La", 0.1344, 0.6717, 0.7039], ["La", 0.6598, 0.3256, 0.7347], ["La", 0.9041, 0.1475, 0.7484], ["O", 0.1784, 0.5604, 0.813], ["O", 0.4433, 0.2127, 0.8964]]}, "structure_after_r2scan": {"lattice_angstrom": [[9.228, 5.328, 0.0], [-9.228, 5.328, 0.0], [0.0, 0.0, 46.651]], "sites_fractional": [["Si", 0.0029, 0.4994, 0.5861], ["Si", 0.1687, 0.8344, 0.5878], ["Si", 0.0022, 0.0013, 0.5883], ["Si", 0.167, 0.3322, 0.5867], ["Si", 0.336, 0.6732, 0.5882], ["Si", 0.3361, 0.1668, 0.5864], ["Si", 0.5002, 0.5002, 0.5911], ["Si", 0.6695, 0.8351, 0.5872], ["Si", 0.5031, 0.0039, 0.5862], ["Si", 0.6698, 0.3346, 0.5885], ["Si", 0.8365, 0.6671, 0.5869], ["Si", 0.8337, 0.1643, 0.5889], ["C", 0.1683, 0.6684, 0.5737], ["C", 0.3345, 0.9999, 0.5739], ["C", 0.1681, 0.1664, 0.5738], ["C", 0.3341, 0.5018, 0.5753], ["C", 0.5037, 0.8366, 0.5735], ["C", 0.5024, 0.335, 0.575], ["C", 0.6679, 0.6665, 0.5754], ["C", 0.8365, 0.0005, 0.5746], ["C", 0.6701, 0.1689, 0.5743], ["C", 0.8352, 0.5002, 0.5737], ["C", 0.0022, 0.8359, 0.5744], ["C", 0.0001, 0.3312, 0.5744], ["Si", 0.1671, 0.6671, 0.5335], ["Si", 0.3333, 0.9995, 0.5334], ["Si", 0.1666, 0.1664, 0.5334], ["Si", 0.3337, 0.5004, 0.5342], ["Si", 0.5005, 0.8337, 0.5334], ["Si", 0.5006, 0.3341, 0.5341], ["Si", 0.6664, 0.6661, 0.5341], ["Si", 0.834, 0.0001, 0.5338], ["Si", 0.6675, 0.1672, 0.5337], ["Si", 0.8332, 0.4997, 0.5335], ["Si", 0.0003, 0.834, 0.5337], ["Si", 0.9997, 0.3327, 0.5336], ["C", 0.1667, 0.5, 0.5201], ["C", 0.3333, 0.8333, 0.5201], ["C", 0.1667, 1.0, 0.5201], ["C", 0.3333, 0.3333, 0.5201], ["C", 0.5, 0.6667, 0.5201], ["C", 0.5, 0.1667, 0.5201], ["C", 0.6667, 0.5, 0.5201], ["C", 0.8333, 0.8333, 0.5201], ["C", 0.6667, 1.0, 0.5201], ["C", 0.8333, 0.3333, 0.5201], ["C", 0.0, 0.6667, 0.5201], ["C", 0.0, 0.1667, 0.5201], ["Si", 0.1667, 0.5, 0.4795], ["Si", 0.3333, 0.8333, 0.4795], ["Si", 0.1667, 1.0, 0.4795], ["Si", 0.3333, 0.3333, 0.4795], ["Si", 0.5, 0.6667, 0.4795], ["Si", 0.5, 0.1667, 0.4795], ["Si", 0.6667, 0.5, 0.4795], ["Si", 0.8333, 0.8333, 0.4795], ["Si", 0.6667, 1.0, 0.4795], ["Si", 0.8333, 0.3333, 0.4795], ["Si", 0.0, 0.6667, 0.4795], ["Si", 0.0, 0.1667, 0.4795], ["C", 0.1667, 0.6667, 0.466], ["C", 0.3333, 0.0, 0.466], ["C", 0.1667, 0.1667, 0.466], ["C", 0.3333, 0.5, 0.466], ["C", 0.5, 0.8333, 0.466], ["C", 0.5, 0.3333, 0.466], ["C", 0.6667, 0.6667, 0.466], ["C", 0.8333, 0.0, 0.466], ["C", 0.6667, 0.1667, 0.466], ["C", 0.8333, 0.5, 0.466], ["C", 0.0, 0.8333, 0.466], ["C", 0.0, 0.3333, 0.466], ["Si", 0.1667, 0.6667, 0.4255], ["Si", 0.3333, 0.0, 0.4255], ["Si", 0.1667, 0.1667, 0.4255], ["Si", 0.3333, 0.5, 0.4255], ["Si", 0.5, 0.8333, 0.4255], ["Si", 0.5, 0.3333, 0.4255], ["Si", 0.6667, 0.6667, 0.4255], ["Si", 0.8333, 0.0, 0.4255], ["Si", 0.6667, 0.1667, 0.4255], ["Si", 0.8333, 0.5, 0.4255], ["Si", 0.0, 0.8333, 0.4255], ["Si", 0.0, 0.3333, 0.4255], ["C", 1.0, 0.5, 0.4121], ["C", 0.1667, 0.8333, 0.4121], ["C", 0.0, 0.0, 0.4121], ["C", 0.1667, 0.3333, 0.4121], ["C", 0.3333, 0.6667, 0.4121], ["C", 0.3333, 0.1667, 0.4121], ["C", 0.5, 0.5, 0.4121], ["C", 0.6667, 0.8333, 0.4121], ["C", 0.5, 1.0, 0.4121], ["C", 0.6667, 0.3333, 0.4121], ["C", 0.8333, 0.6667, 0.4121], ["C", 0.8333, 0.1667, 0.4121], ["Si", 1.0, 0.5, 0.3715], ["Si", 0.1667, 0.8333, 0.3715], ["Si", 0.0, 0.0, 0.3715], ["Si", 0.1667, 0.3333, 0.3715], ["Si", 0.3333, 0.6667, 0.3715], ["Si", 0.3333, 0.1667, 0.3715], ["Si", 0.5, 0.5, 0.3715], ["Si", 0.6667, 0.8333, 0.3715], ["Si", 0.5, 1.0, 0.3715], ["Si", 0.6667, 0.3333, 0.3715], ["Si", 0.8333, 0.6667, 0.3715], ["Si", 0.8333, 0.1667, 0.3715], ["C", 0.1667, 0.6667, 0.358], ["C", 0.3333, 0.0, 0.358], ["C", 0.1667, 0.1667, 0.358], ["C", 0.3333, 0.5, 0.358], ["C", 0.5, 0.8333, 0.358], ["C", 0.5, 0.3333, 0.358], ["C", 0.6667, 0.6667, 0.358], ["C", 0.8333, 0.0, 0.358], ["C", 0.6667, 0.1667, 0.358], ["C", 0.8333, 0.5, 0.358], ["C", 0.0, 0.8333, 0.358], ["C", 0.0, 0.3333, 0.358], ["H", 0.1667, 0.6667, 0.3351], ["H", 0.3333, 0.0, 0.3351], ["H", 0.1667, 0.1667, 0.3351], ["H", 0.3333, 0.5, 0.3351], ["H", 0.5, 0.8333, 0.3351], ["H", 0.5, 0.3333, 0.3351], ["H", 0.6667, 0.6667, 0.3351], ["H", 0.8333, 0.0, 0.3351], ["H", 0.6667, 0.1667, 0.3351], ["H", 0.8333, 0.5, 0.3351], ["H", 0.0, 0.8333, 0.3351], ["H", 0.0, 0.3333, 0.3351], ["Si", 0.9987, 0.503, 0.9982], ["Si", 0.1639, 0.8301, 0.9988], ["Si", 0.9985, 0.9985, 0.0008], ["Si", 0.1705, 0.3365, 0.9982], ["Si", 0.3298, 0.6663, 0.0006], ["Si", 0.3296, 0.1625, 0.9973], ["Si", 0.5012, 0.4992, 0.9962], ["Si", 0.6607, 0.8316, 0.0001], ["Si", 0.4922, 0.9939, 0.9999], ["Si", 0.6645, 0.3312, 0.999], ["Si", 0.8296, 0.667, 0.0004], ["Si", 0.8335, 0.1668, 0.0091], ["C", 0.1625, 0.6651, 0.0137], ["C", 0.329, 0.9976, 0.0129], ["C", 0.165, 0.1667, 0.0123], ["C", 0.3341, 0.5001, 0.0128], ["C", 0.4978, 0.8326, 0.0139], ["C", 0.4971, 0.3299, 0.0118], ["C", 0.664, 0.6669, 0.0133], ["C", 0.8311, 0.9981, 0.0143], ["C", 0.6635, 0.1634, 0.0135], ["C", 0.8312, 0.4994, 0.0125], ["C", 0.9992, 0.8327, 0.0134], ["C", 0.0009, 0.336, 0.0122], ["Si", 0.1654, 0.6666, 0.0537], ["Si", 0.3319, 0.9991, 0.0534], ["Si", 0.1676, 0.167, 0.0532], ["Si", 0.3343, 0.4996, 0.0531], ["Si", 0.4991, 0.8324, 0.054], ["Si", 0.4991, 0.3332, 0.0527], ["Si", 0.6649, 0.6658, 0.0535], ["Si", 0.8328, 0.9987, 0.0552], ["Si", 0.6651, 0.1659, 0.0548], ["Si", 0.833, 0.5007, 0.0533], ["Si", 0.0007, 0.8332, 0.0538], ["Si", 0.0014, 0.3351, 0.0544], ["C", 0.1667, 0.5, 0.0673], ["C", 0.3333, 0.8333, 0.0673], ["C", 0.1667, 1.0, 0.0673], ["C", 0.3333, 0.3333, 0.0673], ["C", 0.5, 0.6667, 0.0673], ["C", 0.5, 0.1667, 0.0673], ["C", 0.6667, 0.5, 0.0673], ["C", 0.8333, 0.8333, 0.0673], ["C", 0.6667, 1.0, 0.0673], ["C", 0.8333, 0.3333, 0.0673], ["C", 0.0, 0.6667, 0.0673], ["C", 0.0, 0.1667, 0.0673], ["Si", 0.1667, 0.5, 0.1079], ["Si", 0.3333, 0.8333, 0.1079], ["Si", 0.1667, 1.0, 0.1079], ["Si", 0.3333, 0.3333, 0.1079], ["Si", 0.5, 0.6667, 0.1079], ["Si", 0.5, 0.1667, 0.1079], ["Si", 0.6667, 0.5, 0.1079], ["Si", 0.8333, 0.8333, 0.1079], ["Si", 0.6667, 1.0, 0.1079], ["Si", 0.8333, 0.3333, 0.1079], ["Si", 0.0, 0.6667, 0.1079], ["Si", 0.0, 0.1667, 0.1079], ["C", 0.1667, 0.6667, 0.1215], ["C", 0.3333, 0.0, 0.1215], ["C", 0.1667, 0.1667, 0.1215], ["C", 0.3333, 0.5, 0.1215], ["C", 0.5, 0.8333, 0.1215], ["C", 0.5, 0.3333, 0.1215], ["C", 0.6667, 0.6667, 0.1215], ["C", 0.8333, 0.0, 0.1215], ["C", 0.6667, 0.1667, 0.1215], ["C", 0.8333, 0.5, 0.1215], ["C", 0.0, 0.8333, 0.1215], ["C", 0.0, 0.3333, 0.1215], ["Si", 0.1667, 0.6667, 0.1619], ["Si", 0.3333, 0.0, 0.1619], ["Si", 0.1667, 0.1667, 0.1619], ["Si", 0.3333, 0.5, 0.1619], ["Si", 0.5, 0.8333, 0.1619], ["Si", 0.5, 0.3333, 0.1619], ["Si", 0.6667, 0.6667, 0.1619], ["Si", 0.8333, 0.0, 0.1619], ["Si", 0.6667, 0.1667, 0.1619], ["Si", 0.8333, 0.5, 0.1619], ["Si", 0.0, 0.8333, 0.1619], ["Si", 0.0, 0.3333, 0.1619], ["C", 1.0, 0.5, 0.1753], ["C", 0.1667, 0.8333, 0.1753], ["C", 0.0, 0.0, 0.1753], ["C", 0.1667, 0.3333, 0.1753], ["C", 0.3333, 0.6667, 0.1753], ["C", 0.3333, 0.1667, 0.1753], ["C", 0.5, 0.5, 0.1753], ["C", 0.6667, 0.8333, 0.1753], ["C", 0.5, 1.0, 0.1753], ["C", 0.6667, 0.3333, 0.1753], ["C", 0.8333, 0.6667, 0.1753], ["C", 0.8333, 0.1667, 0.1753], ["Si", 1.0, 0.5, 0.2159], ["Si", 0.1667, 0.8333, 0.2159], ["Si", 0.0, 0.0, 0.2159], ["Si", 0.1667, 0.3333, 0.2159], ["Si", 0.3333, 0.6667, 0.2159], ["Si", 0.3333, 0.1667, 0.2159], ["Si", 0.5, 0.5, 0.2159], ["Si", 0.6667, 0.8333, 0.2159], ["Si", 0.5, 1.0, 0.2159], ["Si", 0.6667, 0.3333, 0.2159], ["Si", 0.8333, 0.6667, 0.2159], ["Si", 0.8333, 0.1667, 0.2159], ["C", 0.1667, 0.6667, 0.2294], ["C", 0.3333, 0.0, 0.2294], ["C", 0.1667, 0.1667, 0.2294], ["C", 0.3333, 0.5, 0.2294], ["C", 0.5, 0.8333, 0.2294], ["C", 0.5, 0.3333, 0.2294], ["C", 0.6667, 0.6667, 0.2294], ["C", 0.8333, 0.0, 0.2294], ["C", 0.6667, 0.1667, 0.2294], ["C", 0.8333, 0.5, 0.2294], ["C", 0.0, 0.8333, 0.2294], ["C", 0.0, 0.3333, 0.2294], ["H", 0.1667, 0.6667, 0.2523], ["H", 0.3333, 0.0, 0.2523], ["H", 0.1667, 0.1667, 0.2523], ["H", 0.3333, 0.5, 0.2523], ["H", 0.5, 0.8333, 0.2523], ["H", 0.5, 0.3333, 0.2523], ["H", 0.6667, 0.6667, 0.2523], ["H", 0.8333, 0.0, 0.2523], ["H", 0.6667, 0.1667, 0.2523], ["H", 0.8333, 0.5, 0.2523], ["H", 0.0, 0.8333, 0.2523], ["H", 0.0, 0.3333, 0.2523], ["La", 0.35, 0.0006, 0.9255], ["La", 0.303, 0.3612, 0.716], ["O", 0.0149, 0.017, 0.6246], ["O", 0.5389, 0.3322, 0.8341], ["O", 0.3251, 0.6788, 0.9665], ["O", 0.612, 0.0265, 0.834], ["O", 0.8555, 0.6656, 0.6224], ["La", 0.6845, 0.8385, 0.7926], ["O", 0.6786, 0.8507, 0.9648], ["O", 0.1421, 0.7735, 0.7504], ["O", 0.3735, 0.7241, 0.8438], ["O", 0.4933, 0.9974, 0.9653], ["O", 0.8818, 0.3236, 0.7724], ["O", 0.9128, 0.0467, 0.7923], ["O", 0.2881, 0.898, 0.6975], ["O", 0.4619, 0.329, 0.7441], ["O", 0.321, 0.1547, 0.6217], ["O", 0.1796, 0.2883, 0.7554], ["La", 0.4094, 0.9584, 0.8019], ["Al", 0.9613, 0.7955, 0.898], ["O", 0.9723, 0.9839, 0.9657], ["La", 0.9857, 0.5866, 0.7808], ["La", 0.7131, 0.5963, 0.8403], ["O", 0.173, 0.2156, 0.83], ["O", 0.5658, 0.9047, 0.6723], ["Al", 0.0124, 0.6639, 0.6359], ["O", 0.004, 0.5101, 0.963], ["La", 0.6732, 0.4701, 0.9292], ["N", 0.6202, 0.2769, 0.6858], ["O", 0.0206, 0.9821, 0.7241], ["N", 0.9187, 0.4009, 0.8529], ["O", 0.7533, 0.3079, 0.9093], ["La", 0.6446, 0.2208, 0.8643], ["La", 0.3569, 0.315, 0.7923], ["La", 0.4964, 0.85, 0.7239], ["O", 0.7444, 0.7287, 0.6848], ["O", 0.8699, 0.5412, 0.735], ["O", 0.9518, 0.7496, 0.8612], ["O", 0.3106, 0.1431, 0.9626], ["La", 0.9811, 0.2807, 0.8151], ["Al", 0.5137, 0.8552, 0.6366], ["O", 0.0072, 0.5062, 0.6216], ["N", 0.4981, 0.5003, 0.6277], ["La", 0.1272, 0.1569, 0.9299], ["La", 0.8359, 0.7532, 0.7304], ["La", 0.713, 0.119, 0.9397], ["La", 0.3183, 0.5166, 0.6514], ["La", 0.1266, 0.6622, 0.8566], ["O", 0.5629, 0.5652, 0.8812], ["La", 0.6744, 0.5153, 0.6578], ["La", 0.9976, 0.3962, 0.9012], ["La", 0.8219, 0.9573, 0.6652], ["O", 0.1581, 0.8202, 0.9633], ["La", 0.0426, 0.9505, 0.8203], ["N", 0.7108, 0.8823, 0.742], ["Al", 0.8196, 0.8286, 0.9501], ["O", 0.5582, 0.9996, 0.9008], ["O", 0.9613, 0.5957, 0.6704], ["O", 0.8887, 0.1741, 0.6917], ["O", 0.6774, 0.3365, 0.6235], ["O", 0.218, 0.372, 0.9009], ["La", 0.3647, 0.3393, 0.8677], ["O", 0.4934, 0.0422, 0.7497], ["La", 0.4229, 0.0875, 0.6624], ["O", 0.4712, 0.5603, 0.8117], ["O", 0.1775, 0.8245, 0.8215], ["O", 0.8335, 0.158, 0.624], ["Al", 0.3522, 0.6318, 0.8105], ["O", 0.8443, 0.7084, 0.7929], ["O", 0.2042, 0.6673, 0.9126], ["O", 0.2645, 0.0661, 0.7878], ["O", 0.7568, 0.8354, 0.8403], ["O", 0.8277, 0.6804, 0.9653], ["O", 0.6742, 0.315, 0.9647], ["O", 0.9229, 0.1676, 0.9182], ["O", 0.1631, 0.3144, 0.6225], ["O", 0.1718, 0.3431, 0.9635], ["O", 0.1573, 0.8244, 0.6231], ["La", 0.3714, 0.5649, 0.9329], ["La", 0.2501, 0.0172, 0.7383], ["N", 0.5132, 0.5035, 0.96], ["O", 0.13, 0.9531, 0.9043], ["O", 0.8226, 0.819, 0.9134], ["La", 0.5907, 0.8419, 0.8693], ["Al", 0.179, 0.1687, 0.6376], ["Al", 0.0872, 0.6658, 0.9406], ["O", 0.5041, 0.0034, 0.6219], ["O", 0.2386, 0.2087, 0.6731], ["O", 0.6655, 0.8471, 0.6226], ["N", 0.3483, 0.6958, 0.6247], ["La", 0.8372, 0.3089, 0.6588], ["O", 0.4305, 0.7679, 0.783], ["O", 0.9466, 0.6396, 0.9158], ["O", 0.303, 0.58, 0.7043], ["La", 0.1218, 0.6582, 0.7076], ["La", 0.6658, 0.2988, 0.7354], ["La", 0.9243, 0.1291, 0.7432], ["O", 0.163, 0.526, 0.8069], ["O", 0.4464, 0.2249, 0.8978]]}, "definitions": "The barrier for holes is the channel's valence edge less the insulator's, and that for electrons is the insulator's conduction edge less the channel's. By our own rule, the glass's valence edge passes over one filled level for every 20 anions, which in oxides usually puts it 0.2 to 0.7 eV under the highest, and with nitrogen can put it further. Its conduction edge passes over up to as many empty levels that are spread over fewer than ten atoms.", "run_times": ["r²SCAN and HSE06 on the channel's crystal (8 atoms): 8 s on 16 vCPUs (Intel Xeon).", "melt, quench and vibrations of the glass with PET-MAD, 6 runs (97 atoms): 1,445 to 1,793 s each on 4 vCPUs (AMD EPYC).", "r²SCAN relaxation of the glass in the DFT code, 6 runs (97 atoms): 278 to 640 s each on 16 vCPUs (AMD EPYC, Intel Xeon).", "levels of the glass in the DFT code, once with HSE06 and twice with dielectric-dependent PBE0, 6 runs (97 atoms): 256 to 972 s each on 16 vCPUs (AMD EPYC, Intel Xeon).", "melt and quench of the insulator on the channel with PET-MAD, 10 runs (267 atoms): 594 to 1,360 s each on 16 vCPUs (AMD EPYC, Intel Xeon).", "r²SCAN relaxation of the stack in the DFT code, 10 runs (363 atoms): 257 to 464 s each on 16 vCPUs (AMD EPYC, Intel Xeon)."]}